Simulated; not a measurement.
{"series": "Responses to fields and strains: Hf0.5Zr0.5O2 with 1 uncompensated anion vacancy, in a cell of 32 formula units, as a (001) film", "what_changes": "the strain", "about": "These values are gathered from the members' own records, and the series may have further members that aren't given here. A pair of members is compared in the methods that have both. The methods disagree on it if two put it in opposite orders, each by more than any stated margin, and it's otherwise too close to tell if one is within that margin. Signs are counted likewise. A percentage is null where the mean size is within the margin. Agreement between methods doesn't show that they're right.", "quantities": [{"quantity": "the polar phase's static permittivity normal to the film", "methods_and_checks": ["DFT, for one domain at 0 K, from structures that the learned potential PET-MAD proposed. Each functional has its own relaxations. Against measurements, the static permittivity of stress-free cells in r²SCAN+rVV10 had errors of −31 to +145% (8 values) in HfO2 and its alloys and −11 to +27% (6 values) in ZrO2 and its alloys."], "members": [{"member": "-2%", "r²SCAN+rVV10": 23.1, "r²SCAN": 23.6, "PBEsol": 23.8, "LDA": 22.6}, {"member": "0%", "r²SCAN+rVV10": 23.8, "r²SCAN": 24.6, "PBEsol": 24.6, "LDA": 23.1}, {"member": "2%", "r²SCAN+rVV10": 25.7, "r²SCAN": 26.9, "PBEsol": 26.6, "LDA": 24.5}], "agreement": {"margin": 0.2, "all methods": {"on_each_member's_sign": {"agree": 3, "disagree": 0}, "on_each_pair's_order": {"agree": 3, "disagree": 0}}, "r²SCAN against r²SCAN+rVV10": {"on_each_member's_sign": {"agree": 3, "disagree": 0}, "on_each_pair's_order": {"agree": 3, "disagree": 0}, "mean_difference": 0.833, "mean_absolute_difference_as_percent_of_the_mean_size": 3.4, "mean_absolute_difference_in_changes_between_members_as_percent_of_their_mean_size": 26.9}, "PBEsol against r²SCAN+rVV10": {"on_each_member's_sign": {"agree": 3, "disagree": 0}, "on_each_pair's_order": {"agree": 3, "disagree": 0}, "mean_difference": 0.8, "mean_absolute_difference_as_percent_of_the_mean_size": 3.3, "mean_absolute_difference_in_changes_between_members_as_percent_of_their_mean_size": 7.7}, "LDA against r²SCAN+rVV10": {"on_each_member's_sign": {"agree": 3, "disagree": 0}, "on_each_pair's_order": {"agree": 3, "disagree": 0}, "mean_difference": -0.8, "mean_absolute_difference_as_percent_of_the_mean_size": 3.3, "mean_absolute_difference_in_changes_between_members_as_percent_of_their_mean_size": 26.9}}}, {"quantity": "the polar phase's e33, in C/m²", "methods_and_checks": ["DFT, for one domain at 0 K, from structures that the learned potential PET-MAD proposed. Each functional has its own relaxations. Signs are for an axis along the polarisation, as counted from the fluorite structure. This quantity wasn't checked against measurements in HfO2 or ZrO2."], "members": [{"member": "-2%", "r²SCAN+rVV10": -1.1, "r²SCAN": -0.89, "PBEsol": -1.02, "LDA": -1.26}, {"member": "0%", "r²SCAN+rVV10": -1.69, "r²SCAN": -1.52, "PBEsol": -1.61, "LDA": -1.8}, {"member": "2%", "r²SCAN+rVV10": -2.32, "r²SCAN": -2.24, "PBEsol": -2.23, "LDA": -2.36}], "agreement": {"margin": 0.015, "all methods": {"on_each_member's_sign": {"agree": 3, "disagree": 0}, "on_each_pair's_order": {"agree": 3, "disagree": 0}}, "r²SCAN against r²SCAN+rVV10": {"on_each_member's_sign": {"agree": 3, "disagree": 0}, "on_each_pair's_order": {"agree": 3, "disagree": 0}, "mean_difference": 0.153, "mean_absolute_difference_as_percent_of_the_mean_size": 9.0, "mean_absolute_difference_in_changes_between_members_as_percent_of_their_mean_size": 10.7}, "PBEsol against r²SCAN+rVV10": {"on_each_member's_sign": {"agree": 3, "disagree": 0}, "on_each_pair's_order": {"agree": 3, "disagree": 0}, "mean_difference": 0.0833, "mean_absolute_difference_as_percent_of_the_mean_size": 4.9, "mean_absolute_difference_in_changes_between_members_as_percent_of_their_mean_size": 0.8}, "LDA against r²SCAN+rVV10": {"on_each_member's_sign": {"agree": 3, "disagree": 0}, "on_each_pair's_order": {"agree": 3, "disagree": 0}, "mean_difference": -0.103, "mean_absolute_difference_as_percent_of_the_mean_size": 6.1, "mean_absolute_difference_in_changes_between_members_as_percent_of_their_mean_size": 9.8}}}, {"quantity": "the polar phase's d33 with its plane clamped, in pm/V", "methods_and_checks": ["DFT, for one domain at 0 K, from structures that the learned potential PET-MAD proposed. Each functional has its own relaxations. Signs are for an axis along the polarisation, as counted from the fluorite structure. This quantity wasn't checked against measurements in HfO2 or ZrO2."], "members": [{"member": "-2%", "r²SCAN+rVV10": -2.7, "r²SCAN": -2.18, "PBEsol": -2.6, "LDA": -3.11}, {"member": "0%", "r²SCAN+rVV10": -4.54, "r²SCAN": -4.03, "PBEsol": -4.49, "LDA": -4.92}, {"member": "2%", "r²SCAN+rVV10": -6.89, "r²SCAN": -6.57, "PBEsol": -6.91, "LDA": -7.23}], "agreement": {"margin": 0.05, "all methods": {"on_each_member's_sign": {"agree": 3, "disagree": 0}, "on_each_pair's_order": {"agree": 3, "disagree": 0}}, "r²SCAN against r²SCAN+rVV10": {"on_each_member's_sign": {"agree": 3, "disagree": 0}, "on_each_pair's_order": {"agree": 3, "disagree": 0}, "mean_difference": 0.45, "mean_absolute_difference_as_percent_of_the_mean_size": 9.6, "mean_absolute_difference_in_changes_between_members_as_percent_of_their_mean_size": 4.8}, "PBEsol against r²SCAN+rVV10": {"on_each_member's_sign": {"agree": 3, "disagree": 0}, "on_each_pair's_order": {"agree": 3, "disagree": 0}, "mean_difference": 0.0433, "mean_absolute_difference_as_percent_of_the_mean_size": 1.2, "mean_absolute_difference_in_changes_between_members_as_percent_of_their_mean_size": 2.9}, "LDA against r²SCAN+rVV10": {"on_each_member's_sign": {"agree": 3, "disagree": 0}, "on_each_pair's_order": {"agree": 3, "disagree": 0}, "mean_difference": -0.377, "mean_absolute_difference_as_percent_of_the_mean_size": 8.0, "mean_absolute_difference_in_changes_between_members_as_percent_of_their_mean_size": 1.7}}}, {"quantity": "the monoclinic phase's static permittivity normal to the film, with its long axis (when stress-free) along the film's normal and its twofold axis in the film's plane", "methods_and_checks": ["DFT, for one domain at 0 K, from structures that the learned potential PET-MAD proposed. Each functional has its own relaxations. Against measurements, the static permittivity of stress-free cells in r²SCAN+rVV10 had errors of −31 to +145% (8 values) in HfO2 and its alloys and −11 to +27% (6 values) in ZrO2 and its alloys."], "members": [{"member": "-2%", "r²SCAN+rVV10": 15.1, "r²SCAN": 15.3, "PBEsol": 15.6, "LDA": 14.9}, {"member": "0%", "r²SCAN+rVV10": 15.4, "r²SCAN": 15.7, "PBEsol": 16.0, "LDA": 15.2}], "agreement": {"margin": 0.2, "all methods": {"on_each_member's_sign": {"agree": 2, "disagree": 0}, "on_each_pair's_order": {"agree": 1, "disagree": 0}}, "r²SCAN against r²SCAN+rVV10": {"on_each_member's_sign": {"agree": 2, "disagree": 0}, "on_each_pair's_order": {"agree": 1, "disagree": 0}, "mean_difference": 0.25, "mean_absolute_difference_as_percent_of_the_mean_size": 1.6, "mean_absolute_difference_in_changes_between_members_as_percent_of_their_mean_size": 33.3}, "PBEsol against r²SCAN+rVV10": {"on_each_member's_sign": {"agree": 2, "disagree": 0}, "on_each_pair's_order": {"agree": 1, "disagree": 0}, "mean_difference": 0.55, "mean_absolute_difference_as_percent_of_the_mean_size": 3.6, "mean_absolute_difference_in_changes_between_members_as_percent_of_their_mean_size": 33.3}, "LDA against r²SCAN+rVV10": {"on_each_member's_sign": {"agree": 2, "disagree": 0}, "on_each_pair's_order": {"agree": 1, "disagree": 0}, "mean_difference": -0.2, "mean_absolute_difference_as_percent_of_the_mean_size": 1.3, "mean_absolute_difference_in_changes_between_members_as_percent_of_their_mean_size": 0.0}}}]}